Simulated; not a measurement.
{"formula": "Co2Ir", "space_group": "Cm", "property": "electric field gradients and quadrupole couplings", "method": {"name": "r²SCAN", "program": "dft", "known_error": "These runs use the DFT code's usual PAW data, as the ground state did."}, "notes": ["The gradients are for atoms at rest. Vzz is the tensor's principal value of largest size. A coupling is the size of eQVzz/h, for the isotope's tabulated quadrupole moment Q (Stone, IAEA, INDC(NDS)-0833, 2021). A site's number counts its element's sites in the structure's order.", "Spin–orbit coupling is left out, which can move the gradients at and beside Ir. In our tests it moved some heavy elements' by next to nothing, and Bi's in Bi₂Se₃ by over half.", "The gradients are those of the magnetic state, whose order, uneven filling of the orbitals or slight distortion can give a site a gradient or an asymmetry that the structure's symmetry forbids. Where it makes a site's atoms differ, the largest is given. An NQR line leaves out the hyperfine field of that order, which would split it.", "The remaining notes are on the crystal's structure and ground state.", "r²SCAN puts the magnetic metals Cr, Fe and Co too low in energy beside many of their compounds, so one that has been made can seem unstable, most of all where that element is among its competing phases.", "r²SCAN can give a metal moments that are too large, or that the real one lacks, and can choose the wrong order."], "caution": "Some of these results are doubtful; see the notes after them.", "values": {"sites": {"Co1": {"Vzz_1e21_V_per_m2": -2.22, "asymmetry": 0.27, "isotope": "59Co", "quadrupole_coupling_size_MHz": 22.5, "highest_NQR_line_MHz": 4.8}, "Co2": {"Vzz_1e21_V_per_m2": -1.91, "asymmetry": 0.3, "isotope": "59Co", "quadrupole_coupling_size_MHz": 19.4, "highest_NQR_line_MHz": 4.12}, "Co3": {"Vzz_1e21_V_per_m2": -2.36, "asymmetry": 0.22, "isotope": "59Co", "quadrupole_coupling_size_MHz": 24.0, "highest_NQR_line_MHz": 5.12}, "Co4": {"Vzz_1e21_V_per_m2": -2.08, "asymmetry": 0.1, "isotope": "59Co", "quadrupole_coupling_size_MHz": 21.1, "highest_NQR_line_MHz": 4.52}, "Ir1": {"Vzz_1e21_V_per_m2": 2.17, "asymmetry": 0.88, "Vzz_axis": "at 75° to its shortest bond (to Co)", "isotope": "191Ir", "quadrupole_coupling_size_MHz": 42.7, "highest_NQR_line_MHz": 24.0}, "Ir2": {"Vzz_1e21_V_per_m2": -4.89, "asymmetry": 0.91, "Vzz_axis": "along b (towards a neighbouring Ir)", "isotope": "191Ir", "quadrupole_coupling_size_MHz": 96.4, "highest_NQR_line_MHz": 54.5}}}, "structure": {"cell": {"a": 9.406, "b": 2.638, "c": 6.082, "beta": 104.44}, "sites": [["Co", "2a", 0, 0, 0], ["Co", "2a", 0.055, 0, 0.611], ["Co", "2a", 0.3373, 0, 0.6694], ["Co", "2a", 0.6662, 0, 0.348], ["Ir", "2a", 0.3894, 0, 0.2829], ["Ir", "2a", 0.7178, 0, 0.9383]], "relaxed_in": "r²SCAN", "starting_structure": "a calculated one from the Alexandria database"}, "ground_state": {"method": "r²SCAN", "program": "dft", "energy_above_hull_meV_per_atom": 22, "magnetic_order": "ferromagnetic"}, "notes_on_the_results": {"notes": ["By Löwdin's projections in the DFT code, Ir1's d orbitals hold 8.04 electrons, and dxy + dx²−y² − (dxz + dyz)/2 − dz² is +0.02, with z along the axis of Vzz; Ir2's d orbitals hold 8.04 electrons, and dxy + dx²−y² − (dxz + dyz)/2 − dz² is +0.13, with z along the axis of Vzz. These counts move charge from anions to cations, so they compare only between sites with like neighbours, and to about 0.03 electron. A positive imbalance makes Vzz more positive, but uneven p orbitals, which aren't counted, often outweigh it.", "The gradient at Ir1 and Ir2 is less sure than the known error says.", "At Co1, Co2, Co3 and Co4, a coarser mesh of k-points may change the gradient by up to a quarter, or by 0.04 × 10²¹ V/m² where it is small.", "Where the asymmetry is near 1, Vzz's sign and axis say little."]}, "run_times": {"this_property": ["r²SCAN single point with electric field gradients (6 atoms, 6,144 k-points, spin-polarised): 1.7 min on 16 vCPUs (Intel Xeon).", "r²SCAN single point with electric field gradients on a coarser k-mesh as a check (6 atoms, 2,880 k-points, spin-polarised): 2.4 min on 16 vCPUs (Intel Xeon).", "r²SCAN single point (6 atoms, 1,152 k-points, spin-polarised): 56 s on 16 vCPUs (AMD EPYC).", "Together these used 80 vCPU-minutes."]}}